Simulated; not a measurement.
{"formula": "BaLaNiNbO6", "space_group": "P1", "property": "band gap and magnetic moments under pressure", "method": {"name": "r²SCAN+U (U = 2.4 eV on Ni), from cells of slightly less and more volume with the shape and atoms relaxed, at 0 K", "program": "dft", "known_error": "In our tests of r²SCAN on nine mostly stiff crystals without moments, the gap's dE/d ln V was on average 1.0 eV from the measured one and its dE/dP 7 meV per GPa, though a soft crystal's error per GPa can be many times that, and those tests say nothing of a magnet's slopes."}, "notes": ["The remaining notes are on the crystal's structure and ground state.", "In our tests on oxides of divalent Mn or Ni, the gap in r²SCAN with a U was mostly too narrow, by up to 1.8 eV.", "r²SCAN+U can choose the wrong magnetic order, or give one to a crystal that really has none."], "caution": "Some of these results are doubtful; see the notes after them.", "values": {"gap_slope_with_pressure_meV_per_GPa": null, "gap_slope_with_log_volume_eV": null, "least_direct_gap_slope_with_log_volume_eV": null, "log_moment_slope_with_log_volume": 0.0, "hydrostatic_bulk_modulus_GPa": 151}, "structure": {"cell": {"a": 5.667, "b": 5.668, "c": 5.694, "alpha": 119.7, "beta": 119.65, "gamma": 90.23}, "sites": [["Ba", "1a", 0, 0, 0], ["La", "1a", 0.4906, 0.5101, 0.9978], ["Ni", "1a", 0.7501, 0.2487, 0.4991], ["Nb", "1a", 0.2512, 0.7495, 0.4993], ["O", "1a", 0.0402, 0.5143, 0.0107], ["O", "1a", 0.066, 0.0486, 0.5304], ["O", "1a", 0.4665, 0.4753, 0.5333], ["O", "1a", 0.4795, 0.9612, 0.9874], ["O", "1a", 0.5354, 0.9542, 0.503], ["O", "1a", 0.9249, 0.5177, 0.4293]], "relaxed_in": "r²SCAN+U (U = 2.4 eV on Ni)", "starting_structure": "a calculated one from the Alexandria database"}, "ground_state": {"method": "r²SCAN+U", "program": "dft", "energy_above_hull_meV_per_atom": 30, "band_gap_eV": 3.65, "magnetic_order": "antiferromagnetic"}, "notes_on_the_results": {"notes": ["With 2% less and more volume (steps of 0.02 in ln V), and the shape and atoms relaxed, in the same magnetic order, the pressure changes by +3.16 and −2.87 GPa, which is a bulk modulus of 151 GPa. Each 1% of volume changes a by 0.38%, b by 0.38% and c by 0.29%, and the angles too.", "The r²SCAN+U gap changes by −40 meV when squeezed and by +8 meV when stretched. Those make no single slope. The squeezed side alone gives a dE/d ln V of 2.01 eV and the stretched side 0.39, and neither counts as a result.", "The least direct gap changes by −33 meV when squeezed and by +5 meV when stretched. Those make no single slope. The squeezed side alone gives a dE/d ln V of 1.63 eV and the stretched side 0.26, and neither counts as a result.", "The integral of the spin density's size, which is 0.20 μB per atom, changes by 0.00% when squeezed and by −0.01% when stretched, so d ln m/d ln V is 0.00."]}, "run_times": {"this_property": ["r²SCAN+U relaxation in a fixed cell, 9 runs (20 atoms, 168 k-points, spin-polarised): from 2.7 min (3 steps) to 5.1 min (5 steps) on 16 vCPUs (AMD EPYC), summing to 37 min.", "r²SCAN+U single point with band energies, 3 runs (20 atoms, 168 k-points, bands at 97 k-points, spin-polarised): 80 s to 2.1 min each on 16 vCPUs (AMD EPYC), summing to 4.9 min.", "Together these used 11 vCPU-hours."]}}